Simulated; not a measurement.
{"material": "amorphous SiO₂/largely crystalline HfO₂ with an oxide layer of 75% C and 25% Lu", "family": "dipole layers between amorphous silica and largely crystalline hafnia", "design": {"dopant": "Lu", "codopant": "C", "share": 75}, "added_cations_1e14_per_cm2": {"C": 5.44, "Lu": 1.81}, "method": "Learned potentials made this structure. NEP89 quenched the two films, and PET-MAD relaxed them, and then, with every mass set to 25 u, melted the middle of the stack at 5000 K, held it at 3200 K for 4.5 ps, cooled it to 1400 K in 9 ps and then to 100 K, and relaxed it. r²SCAN at 500 eV (PAW, Γ point, dipole correction) then relaxed it for up to 12 steps, towards 0.12 eV/Å. Atoms tagged 0 stayed where the potentials put them, and those tagged 2 moved as one body. The undoped stacks' and crystalline oxides' values were calculated beforehand in the DFT code, with the same PAW files. A threshold shift is the vacuum step of a blank, which is the same stack with a layer of HfO₂, less this stack's. In trials with C alone, no chain of bonds joined the silica to the hafnia in 12 of 16 cells. The shift of such a cell is that of two separate faces with the oxide between them, and not of a bonded gate stack. About half of the carbon was free CO₂.", "check_against_measurements": "This method missed its check: for six elements, differences between mean shifts were 0.32 V off, where 0.25 was allowed and predicting no change gives 0.44. That supports a large change's direction, and not its size. The other quantities are unchecked. No measured shift was compared for C. No measured shift was compared for Lu.", "limits": "There is no silicon channel, gate metal or fixed charge, and the layer was put at the interface by hand. The potentials have no explicit long-range electrostatics. PET-MAD's energies favour large dipoles more than r²SCAN's do, so it probably exaggerates differences between layers. The slab's free faces can set its gap. The melt's height is fixed by an assumed volume for each oxide, which the added thickness mostly repeats.", "note": "This is one small glass. Its step scatters from glass to glass by 0.6 to 1.2 V, depending on the layer, so only the mean of many is a prediction. A state's shares are as the DFT code divides it among the atoms, and another division would give other shares.", "zero_of_the_shifts": "The blank only adds HfO₂ to HfO₂, which should shift nothing, yet its vacuum step lies 0.26 ± 0.05 V from that of the stack with no layer, for an unknown cause. So the zero of these shifts is unsure by about that much, and those from the blank were mostly more negative than the measured ones.", "threshold_shift_of_all_cells_V": {"mean": -0.466, "standard_error": 0.112, "cells": 119, "mean_from_the_stack_with_no_layer": -0.196}, "r2SCAN": {"vacuum_step_hafnia_less_silica_eV": -2.809, "slab_gap_eV": 2.635, "highest_filled_state_shares": {"Si": 0.04, "O": 0.92, "Hf": 0.0, "Lu": 0.04, "C": 0.0}, "lowest_empty_state_shares": {"Si": 0.0, "O": 0.4, "Hf": 0.6, "Lu": 0.0, "C": 0.0}, "threshold_shift_V": 1.413, "largest_force_left_eV_per_angstrom": 0.448, "dopants": {"C": {"effective_coordination_number": 2.31, "oxygen_bond_angstrom": 1.202, "share_of_its_oxygens_on_Si": 0.0, "share_of_its_oxygens_on_Hf": 0.43}, "Lu": {"effective_coordination_number": 4.83, "oxygen_bond_angstrom": 2.162, "share_of_its_oxygens_on_Si": 0.7, "share_of_its_oxygens_on_Hf": 0.2}}, "Si_O_Si_bridges": 45, "oxygens_on_one_Si": 6, "O_O_bonds": 0}, "structure_from_the_learned_potentials": {"cell_angstrom": [10.5, 10.5, 30.0], "elements": "Si O O Si O O O O O O O O O O Si O O O O Si O Si O Si O O O Si O O Si O Si Si O O O O O Si O O Si Si Si Si Si O O O O O O Si Si O O O Si Si Si Si O O O O O O Si Si O O O O Hf O O Hf Hf O O Hf O O O O O Hf Hf O O Hf Hf O O Hf O O O O O Hf O O O Hf Hf Hf O O Hf O O O Hf O O O O O O O O Hf O Hf Hf Hf Hf O O O O O O O O Hf Hf Hf Hf O O O O O Lu O C C O O C O O O O C Lu O O O O O C C O", "tags": "10011111001101001000000010101101100110010001010000011001001111001111100122122122222111111222112121112121222112121222112211221121211122121222111111111111111111111111111", "positions_angstrom": [[5.468, 5.052, 9.924], [6.033, 1.217, 6.349], [3.886, 8.082, 8.665], [3.202, 4.16, 11.698], [1.171, 3.477, 14.102], [0.424, 6.635, 11.885], [10.41, 0.416, 9.776], [6.874, 4.43, 10.504], [4.447, 2.524, 8.075], [1.002, 2.716, 5.312], [3.81, 5.37, 12.665], [5.807, 1.391, 10.594], [8.086, 0.843, 8.034], [1.402, 7.79, 9.741], [3.244, 1.565, 8.605], [6.092, 9.52, 7.881], [1.637, 4.395, 11.433], [9.304, 9.105, 8.084], [6.905, 5.936, 6.077], [1.547, 9.244, 5.916], [5.449, 5.414, 8.328], [9.769, 4.477, 8.544], [0.288, 3.91, 7.444], [2.596, 6.413, 6.039], [6.783, 10.204, 12.419], [10.462, 9.365, 5.636], [8.024, 10.239, 10.288], [6.982, 0.121, 7.051], [2.85, 7.645, 11.884], [4.251, 4.09, 10.468], [2.14, 1.703, 5.927], [9.361, 4.425, 11.69], [4.238, 6.818, 11.986], [4.805, 9.402, 8.852], [7.857, 9.764, 5.983], [8.948, 3.335, 9.351], [2.368, 10.179, 10.763], [8.753, 5.523, 7.854], [1.642, 5.239, 5.441], [1.709, 2.153, 13.313], [5.622, 3.816, 6.176], [9.032, 7.354, 6.02], [8.516, 5.862, 6.29], [7.151, 0.777, 11.186], [4.952, 2.414, 6.525], [0.874, 0.104, 11.082], [9.152, 8.893, 6.448], [4.192, 6.049, 6.019], [2.104, 0.169, 5.375], [2.278, 7.878, 5.334], [9.487, 4.816, 5.429], [2.749, 2.082, 10.004], [0.402, 9.182, 11.819], [5.515, 5.344, 6.692], [2.284, 7.912, 8.416], [5.314, 7.786, 12.766], [2.138, 6.531, 7.594], [2.01, 1.713, 7.563], [9.03, 10.418, 9.042], [1.323, 7.908, 11.349], [0.234, 5.186, 11.198], [8.246, 3.566, 10.808], [3.814, 0.082, 8.443], [1.738, 9.137, 7.519], [0.111, 5.337, 9.607], [8.043, 2.13, 11.554], [5.073, 6.457, 10.644], [5.066, 9.394, 10.556], [5.409, 9.334, 12.228], [0.465, 4.179, 5.854], [3.65, 2.209, 5.577], [4.292, 10.158, 13.085], [7.317, 10.104, 24.622], [2.069, 3.093, 24.639], [1.211, 3.09, 19.212], [2.069, 10.098, 24.627], [4.512, 6.59, 24.688], [5.176, 6.628, 17.984], [5.941, 3.094, 23.148], [9.756, 3.097, 24.685], [7.316, 3.101, 24.615], [0.696, 10.099, 23.155], [9.758, 6.6, 24.679], [6.89, 5.819, 16.519], [2.548, 4.597, 19.981], [5.847, 10.021, 21.072], [0.085, 5.005, 19.05], [2.384, 3.87, 15.619], [1.824, 10.323, 18.93], [2.069, 6.6, 24.638], [4.512, 3.088, 24.683], [0.698, 3.1, 23.164], [4.462, 4.964, 20.607], [5.01, 1.163, 15.896], [10.082, 4.848, 22.87], [6.463, 2.902, 18.968], [2.105, 8.346, 22.675], [8.527, 9.64, 20.319], [10.35, 3.09, 20.916], [10.337, 8.889, 15.702], [7.353, 8.348, 22.67], [6.86, 8.368, 20.492], [10.08, 8.35, 22.864], [9.024, 3.424, 16.19], [2.108, 4.851, 22.682], [8.611, 8.349, 24.252], [3.361, 1.341, 24.26], [9.232, 5.025, 20.613], [7.774, 4.345, 19.69], [7.355, 4.856, 22.666], [4.309, 0.9, 20.555], [4.512, 10.091, 24.686], [5.281, 4.779, 18.777], [9.758, 10.099, 24.678], [8.608, 1.348, 24.249], [7.352, 1.349, 22.664], [8.531, 7.51, 13.656], [0.466, 10.175, 21.04], [10.08, 1.352, 22.865], [4.825, 1.342, 22.864], [5.231, 1.365, 18.975], [5.345, 3.174, 20.927], [4.83, 4.845, 22.873], [3.361, 8.34, 24.261], [9.704, 1.258, 15.732], [10.082, 8.406, 20.625], [8.608, 4.848, 24.252], [1.57, 6.348, 19.324], [5.942, 10.094, 23.153], [2.597, 1.757, 19.694], [7.949, 1.741, 19.481], [5.662, 6.591, 21.02], [2.105, 1.353, 22.676], [4.829, 8.342, 22.87], [6.354, 7.985, 18.633], [7.318, 6.6, 24.632], [1.567, 3.456, 17.276], [0.699, 6.599, 23.161], [5.947, 6.595, 23.158], [3.364, 4.842, 24.266], [9.417, 1.146, 20.532], [0.173, 1.277, 18.96], [8.568, 6.997, 20.554], [6.927, 4.894, 14.397], [2.779, 8.036, 15.061], [2.541, 10.222, 17.182], [3.902, 1.013, 11.346], [0.841, 1.362, 12.198], [5.165, 2.354, 16.228], [6.916, 5.345, 15.449], [2.258, 1.257, 14.522], [4.449, 7.101, 16.158], [3.267, 7.036, 15.598], [4.272, 3.267, 15.869], [3.514, 6.795, 19.001], [10.47, 6.685, 16.41], [6.18, 2.794, 16.883], [8.34, 7.474, 12.51], [3.428, 10.261, 15.253], [2.655, 5.884, 15.668], [0.627, 6.592, 21.056], [8.114, 7.42, 11.378], [0.82, 8.293, 19.025], [3.307, 9.808, 20.064], [10.401, 7.787, 16.034], [9.361, 2.337, 15.953], [3.166, 2.748, 12.591]]}, "structure_after_r2SCAN": {"cell_angstrom": [10.5, 10.5, 30.0], "elements": "Si O O Si O O O O O O O O O O Si O O O O Si O Si O Si O O O Si O O Si O Si Si O O O O O Si O O Si Si Si Si Si O O O O O O Si Si O O O Si Si Si Si O O O O O O Si Si O O O O Hf O O Hf Hf O O Hf O O O O O Hf Hf O O Hf Hf O O Hf O O O O O Hf O O O Hf Hf Hf O O Hf O O O Hf O O O O O O O O Hf O Hf Hf Hf Hf O O O O O O O O Hf Hf Hf Hf O O O O O Lu O C C O O C O O O O C Lu O O O O O C C O", "tags": "10011111001101001000000010101101100110010001010000011001001111001111100122122122222111111222112121112121222112121222112211221121211122121222111111111111111111111111111", "positions_angstrom": [[5.495, 5.034, 9.906], [6.033, 1.217, 6.349], [3.886, 8.082, 8.665], [3.2, 4.147, 11.632], [1.055, 3.47, 13.955], [0.426, 6.59, 11.912], [10.409, 0.385, 9.762], [6.887, 4.406, 10.503], [4.447, 2.524, 8.075], [1.002, 2.716, 5.312], [3.816, 5.335, 12.624], [5.826, 1.377, 10.578], [8.086, 0.843, 8.034], [1.39, 7.76, 9.735], [3.244, 1.565, 8.605], [6.092, 9.52, 7.881], [1.64, 4.374, 11.368], [9.304, 9.105, 8.084], [6.905, 5.936, 6.077], [1.547, 9.244, 5.916], [5.449, 5.414, 8.328], [9.769, 4.477, 8.544], [0.288, 3.91, 7.444], [2.596, 6.413, 6.039], [6.758, 10.192, 12.414], [10.462, 9.365, 5.636], [8.028, 10.212, 10.289], [6.982, 0.121, 7.051], [2.86, 7.603, 11.848], [4.269, 4.079, 10.432], [2.14, 1.703, 5.927], [9.364, 4.387, 11.698], [4.248, 6.785, 11.955], [4.805, 9.402, 8.852], [7.857, 9.764, 5.983], [8.964, 3.316, 9.346], [2.388, 10.149, 10.734], [8.753, 5.523, 7.854], [1.642, 5.239, 5.441], [1.646, 2.164, 13.202], [5.622, 3.816, 6.176], [9.032, 7.354, 6.02], [8.516, 5.862, 6.29], [7.162, 0.756, 11.18], [4.952, 2.414, 6.525], [0.882, 0.032, 11.031], [9.152, 8.893, 6.448], [4.192, 6.049, 6.019], [2.104, 0.169, 5.375], [2.278, 7.878, 5.334], [9.487, 4.816, 5.429], [2.747, 2.082, 10.007], [0.429, 9.137, 11.814], [5.515, 5.344, 6.692], [2.284, 7.912, 8.416], [5.31, 7.76, 12.753], [2.138, 6.531, 7.594], [2.01, 1.713, 7.563], [9.022, 10.407, 9.031], [1.32, 7.845, 11.34], [0.225, 5.158, 11.195], [8.255, 3.538, 10.796], [3.814, 0.082, 8.443], [1.738, 9.137, 7.519], [0.081, 5.35, 9.617], [8.052, 2.104, 11.55], [5.115, 6.437, 10.638], [5.087, 9.369, 10.539], [5.413, 9.295, 12.186], [0.465, 4.179, 5.854], [3.65, 2.209, 5.577], [4.248, 10.095, 13.014], [7.289, 9.836, 24.261], [2.041, 2.825, 24.278], [1.206, 2.847, 18.922], [2.041, 9.83, 24.266], [4.485, 6.322, 24.327], [5.174, 6.352, 17.568], [5.914, 2.826, 22.787], [9.729, 2.829, 24.324], [7.289, 2.833, 24.254], [0.668, 9.831, 22.794], [9.73, 6.332, 24.318], [6.835, 5.461, 16.132], [2.526, 4.392, 19.646], [5.844, 9.752, 20.714], [0.045, 4.704, 18.736], [2.491, 3.591, 15.354], [1.785, 10.087, 18.699], [2.041, 6.332, 24.277], [4.485, 2.82, 24.322], [0.671, 2.832, 22.803], [4.453, 4.697, 20.227], [5.01, 0.919, 15.635], [10.054, 4.58, 22.509], [6.476, 2.647, 18.594], [2.077, 8.078, 22.315], [8.512, 9.375, 19.962], [10.332, 2.827, 20.613], [10.415, 8.527, 15.759], [7.326, 8.08, 22.31], [6.836, 8.097, 20.109], [10.052, 8.082, 22.503], [9.103, 3.271, 16.205], [2.08, 4.583, 22.322], [8.584, 8.081, 23.892], [3.333, 1.073, 23.9], [9.219, 4.761, 20.282], [7.763, 4.073, 19.374], [7.327, 4.588, 22.306], [4.331, 0.671, 20.2], [4.484, 9.823, 24.325], [5.276, 4.506, 18.413], [9.73, 9.831, 24.318], [8.58, 1.08, 23.889], [7.324, 1.081, 22.303], [8.409, 7.056, 13.847], [0.442, 9.91, 20.697], [10.053, 1.084, 22.505], [4.797, 1.074, 22.503], [5.206, 1.139, 18.593], [5.328, 2.908, 20.579], [4.803, 4.577, 22.512], [3.333, 8.072, 23.9], [9.608, 1.228, 15.209], [10.059, 8.127, 20.288], [8.581, 4.58, 23.892], [1.528, 6.092, 18.866], [5.915, 9.826, 22.792], [2.59, 1.525, 19.427], [7.932, 1.474, 19.152], [5.62, 6.343, 20.664], [2.077, 1.085, 22.315], [4.801, 8.074, 22.509], [6.346, 7.689, 18.258], [7.29, 6.332, 24.271], [1.702, 3.299, 17.041], [0.671, 6.331, 22.8], [5.92, 6.327, 22.797], [3.336, 4.574, 23.905], [9.389, 0.878, 20.191], [0.156, 1.048, 18.639], [8.54, 6.733, 20.206], [6.964, 4.362, 14.092], [2.667, 7.795, 14.865], [2.444, 10.0, 16.929], [3.917, 0.997, 11.308], [0.832, 1.275, 12.164], [5.261, 2.108, 15.927], [6.9, 4.9, 15.102], [2.291, 1.423, 14.516], [4.52, 7.016, 15.775], [3.3, 6.831, 15.322], [4.436, 3.082, 15.63], [3.466, 6.52, 18.504], [11.045, 6.455, 16.616], [6.35, 2.471, 16.523], [8.254, 7.193, 12.701], [3.338, 10.138, 15.036], [2.825, 5.622, 15.434], [0.611, 6.329, 20.672], [8.071, 7.322, 11.567], [0.821, 8.086, 18.733], [3.314, 9.573, 19.768], [10.745, 7.506, 16.175], [9.355, 2.249, 15.698], [3.139, 2.75, 12.558]]}, "run_times": ["melt and quench of 2 cells with the learned potential PET-MAD, 64 runs (167 atoms): 2,391 to 5,762 s each on 4 vCPUs (AMD EPYC, Intel Xeon).", "r²SCAN relaxation, 122 runs (167 atoms): 195 to 1,183 s each on 16 vCPUs (AMD EPYC, Intel Xeon).", "HSE06 single point, 4 runs (167 atoms): 502 to 599 s each on 16 vCPUs (AMD EPYC).", "r²SCAN relaxation (167 atoms): 534 s on 16 vCPUs (AMD EPYC)."]}